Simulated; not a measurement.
{"formula": "PtGe", "space_group": "Pnma", "property": "electron–phonon coupling and superconductivity", "method": {"name": "Harmonic phonons and their coupling to the electrons by linear response in PBEsol, with spin–orbit coupling, and then the isotropic Eliashberg equations, with an assumed μ* of 0.13, the conventional value (arXiv:cond-mat/9604124), which we take at the phonons' root mean square energy", "program": "dft", "known_error": "In our tests on 11 heavy superconductors it gave 0.4 to 3.4 times the measured transition temperatures, and typically 0.8 times."}, "notes": ["The mesh of phonons stands for a supercell 11 Å wide. The electrons' smearing of 0.4 eV, with which the phonons were calculated, can hide a weak charge-density wave. For the sums over the Fermi surface, the phonons and their coupling were interpolated onto a much denser mesh.", "A transition temperature of zero means that none was found down to 0.1 K.", "It's in PBEsol since the DFT code's linear response in r²SCAN doesn't take spin–orbit coupling."], "caution": "Some of these results are doubtful; see the notes after them.", "structure": {"cell": {"a": 5.777, "b": 3.712, "c": 6.125}, "sites": [["Pt", "4c", 0.003, 0.25, 0.1935], ["Ge", "4c", 0.3131, 0.25, 0.9129]], "relaxed_in": "r²SCAN", "starting_structure": "a measured one from the Crystallography Open Database"}, "values": {"electron_phonon_coupling_lambda": 0.35, "lambda_by_the_element_that_moves": {"Pt": 0.26, "Ge": 0.09}, "three_lowest_branches_share_of_lambda_percent": 27, "most_strongly_coupled_share_of_the_zone_that_gives_half_of_lambda_percent": 41, "superconducting_temperature_K": 0.0, "superconducting_temperature_at_other_mu_star_K": {"0.10": 0.21, "0.16": 0}, "superconducting_temperature_anisotropic_K": 0.0, "sommerfeld_coefficient_with_phonon_enhancement_mJ_per_K2_per_mol_of_formula_units": 1.7, "states_of_both_spins_at_fermi_level_per_eV_per_atom": 0.26, "plasma_energy_eV": 4.1, "root_mean_square_fermi_speed_1e6_m_per_s": 0.63, "coupling_weighted_logarithmic_mean_phonon_energy_meV": 11, "coupling_weighted_root_mean_square_phonon_energy_meV": 13, "lambda_times_mean_square_phonon_energy_meV2": 62, "phonon_energy_below_which_half_of_lambda_lies_meV": 10, "highest_phonon_energy_meV": 31}, "measured": ["The measured superconducting critical temperature is 0.4 K (quoted by Hirai et al., arXiv:1803.07238, 2018).", "The measured Sommerfeld coefficient is 1.39 mJ/K² per mole of formula units, below 6 K, from the heat capacity, on a polycrystal (Hirai et al., arXiv:1803.07238, 2018).", "A measured coefficient includes the enhancement of the electrons' mass by phonons and by spin fluctuations.", "Measured: Sommerfeld coefficient 0.695 mJ/(K² mol of atoms) (below 6 K, from the heat capacity, on a polycrystal).", "Measured: superconducting temperature 0.4 K (B31)."], "ground_state": {"method": "r²SCAN", "program": "dft", "energy_above_hull_meV_per_atom": 0, "magnetic_order": "none"}, "notes_on_the_results": {"notes": ["The values aren't for the structure given, but for the one to which it relaxes again in PBEsol without spin–orbit coupling, where its volume is 1.5% smaller.", "With an eighth of the points on the mesh for the Fermi surface, λ comes out 6% higher. That is usually mostly the coarser mesh's own error, and no error bar. The full mesh's density of states is within 3% of the converged one. The phonons' own mesh wasn't refined. At q = (0, 0, 0.5), q = (0, 0.5, 0), q = (0, 0.5, 0.5), q = (0.5, 0, 0.5), q = (0.5, 0.5, 0) and q = (0.5, 0.5, 0.5) in the reciprocal axes of the cell that is given, where a distortion would double the primitive cell, the phonons are merely interpolated, so an instability there could be missed."]}, "run_times": {"this_property": ["PBEsol single point, 2 runs (8 atoms): 5 s (72 k-points) and 16 s (672 k-points) on 4 vCPUs (AMD EPYC).", "PBEsol relaxation (8 atoms, 300 k-points, 5 steps): 15 s on 4 vCPUs (AMD EPYC).", "PBEsol+SOC DFPT electron–phonon coupling with its ground state, Boltzmann resistivity and Eliashberg equations (8 atoms, 324 k-points, 12-point q-mesh, 6,144-point fine k- and q-mesh): 3.3 h on 60 vCPUs (Intel Xeon).", "Together these used 197 vCPU-hours."]}}